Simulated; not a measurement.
{"formula": "BaAg3Al5", "space_group": "Cmcm", "property": "Bader charges", "method": {"name": "r²SCAN, with Bader's analysis of the density", "program": "our DFT code", "known_error": "In our tests on over 100 crystals, our DFT code's and VASP's mean charges of an element differed by 0.01 e in the median, and by about 0.3 e at most, in perchlorates, where our DFT code's match a calculation with all the electrons."}, "notes": ["Sites are numbered by element in the order of the structure's list, and are given only where an element's atoms differ by 0.05 e or more.", "A Bader charge is not an oxidation state: in a salt it's usually smaller, and in an alloy it also counts how the atoms share the space.", "Our own script averages the atoms' charges, and gives any maximum of the density on a bond between two like atoms of a non-metal or metalloid to those atoms.", "Electrons between the atoms, as in an electride, count as an atom's unless the density has a maximum there."], "values": {"mean_charges_e": {"Ba": 1.29, "Ag": -1.85, "Al": 0.85}, "charges_of_unlike_sites_e": {"Al1": 0.73, "Al2": 0.96, "Al3": 0.81}, "mean_basin_volumes_Å3": {"Ba": 27.9, "Ag": 29.3, "Al": 14.4}}, "structure": {"cell": {"a": 4.261, "b": 13.243, "c": 13.329}, "sites": [["Ba", "4c", 0, 0.162, 0.25], ["Ag", "4c", 0, 0.8772, 0.25], ["Ag", "8f", 0, 0.3861, 0.5425], ["Al", "4a", 0, 0, 0], ["Al", "8f", 0, 0.193, 0.5641], ["Al", "8f", 0, 0.4426, 0.1499]], "relaxed_in": "r²SCAN", "starting_structure": "a calculated one from the Alexandria database"}, "ground_state": {"method": "r²SCAN", "program": "our DFT code", "energy_above_hull_meV_per_atom": 14, "magnetic_order": "none"}, "run_times": {"this_property": ["Our DFT code, r²SCAN single point with Bader charges (18 atoms, 288 k-points): 21 s on 16 vCPUs (AMD EPYC)."]}}